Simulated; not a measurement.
{"formula": "C11H17CdCl2N3", "space_group": "P-1", "property": "Bader charges", "method": {"name": "r²SCAN+rVV10, with Bader's analysis of the density", "program": "our DFT code", "known_error": "In our tests on over 100 crystals, our DFT code's and VASP's mean charges of an element differed by 0.01 e in the median, and by about 0.3 e at most, in perchlorates, where our DFT code's match a calculation with all the electrons."}, "notes": ["Sites are numbered by element in the order of the structure's list, and are given only where an element's atoms differ by 0.05 e or more.", "A Bader charge is not an oxidation state: in a salt it's usually smaller, and in an alloy it also counts how the atoms share the space.", "Our own script averages the atoms' charges, and gives any maximum of the density on a bond between two like atoms of a non-metal or metalloid to those atoms.", "The remaining notes are on the crystal's structure and ground state.", "In a crystal of molecules, the gap in r²SCAN+rVV10 was typically 35 to 45% narrower than by G₀W₀ in our tests."], "structure": {"cell": {"a": 7.521, "b": 8.781, "c": 11.745, "alpha": 98.36, "beta": 104.83, "gamma": 110.72}, "sites": [["N", "2i", 0.0483, 0.4179, 0.3204], ["N", "2i", 0.0463, 0.7116, 0.2731], ["N", "2i", 0.3353, 0.7726, 0.1109], ["H", "2i", -0.0204, 0.8173, 0.0635], ["H", "2i", 0.0754, 0.108, 0.7353], ["H", "2i", 0.0547, 0.6428, 0.9693], ["H", "2i", 0.0653, 0.9263, 0.5736], ["H", "2i", 0.0925, 0.0327, 0.138], ["H", "2i", 0.1821, 0.2518, 0.34], ["H", "2i", 0.212, 0.3394, 0.6788], ["H", "2i", 0.1877, 0.9691, 0.3389], ["H", "2i", 0.2592, 0.7515, 0.921], ["H", "2i", 0.2407, 0.5622, 0.9649], ["H", "2i", 0.3446, 0.8482, 0.5515], ["H", "2i", 0.3642, 0.5913, 0.6129], ["H", "2i", 0.3465, 1.0028, 0.075], ["H", "2i", 0.3618, 0.1147, 0.7793], ["H", "2i", 0.4029, 0.1028, 0.9336], ["H", "2i", 0.4201, 1.0055, 0.2301], ["H", "2i", 0.4274, 0.2973, 0.8978], ["Cd", "2i", 0.2859, 0.6069, 0.2539], ["C", "2i", 0.0582, 0.281, 0.3517], ["C", "2i", 0.0952, 0.3789, 0.6935], ["C", "2i", 0.0608, 0.8768, 0.2599], ["C", "2i", 0.0799, 0.8177, 0.601], ["C", "2i", 0.1, 0.5374, 0.6659], ["C", "2i", 0.1002, 0.9116, 0.1435], ["C", "2i", 0.2145, 0.6763, 0.9841], ["C", "2i", 0.2351, 0.7739, 0.5884], ["C", "2i", 0.2462, 0.631, 0.6216], ["C", "2i", 0.308, 0.9307, 0.1409], ["C", "2i", 0.4509, 0.1828, 0.874], ["Cl", "2i", 0.3534, 0.379, 0.1451], ["Cl", "2i", 0.4126, 0.2099, 0.5651]], "relaxed_in": "r²SCAN+rVV10", "starting_structure": "a measured one from the Crystallography Open Database"}, "values": {"mean_charges_e": {"N": -1.24, "H": 0.06, "Cd": 1.19, "C": 0.27, "Cl": -0.71}, "charges_of_unlike_sites_e": {"N1": -1.34, "N2": -1.29, "N3": -1.09, "H1": 0.05, "H2": 0.02, "H3": 0.04, "H4": 0.09, "H5": 0.04, "H6": 0.1, "H7": 0.12, "H8": 0.06, "H9": 0.01, "H10": 0.05, "H11": 0.12, "H12": 0.11, "H13": 0.01, "H14": 0.03, "H15": 0.01, "H16": 0.03, "H17": 0.06, "C1": 0.56, "C2": 0.72, "C3": 0.35, "C4": -0.03, "C5": 0.53, "C6": 0.0, "C7": 0.29, "C8": -0.03, "C9": -0.01, "C10": 0.32, "C11": 0.29}, "mean_basin_volumes_Å3": {"N": 12.2, "H": 6.4, "Cd": 17.1, "C": 9.2, "Cl": 34.8}}, "ground_state": {"method": "r²SCAN+rVV10", "program": "our DFT code", "energy_above_hull_meV_per_atom": 161, "magnetic_order": "none"}, "notes_on_the_results": {"notes": ["The remaining notes are on the crystal's structure and ground state.", "Its volume ends 6% smaller than in the measured structure from which it began. The calculation leaves out thermal and zero-point expansion."]}, "run_times": {"this_property": ["Our DFT code, r²SCAN+rVV10 single point with Bader charges (68 atoms, 60 k-points): 28 s on 16 vCPUs (AMD EPYC)."]}}